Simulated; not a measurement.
{"property": "capture of carriers at a defect's level", "host": "hafnon, HfSiO₄", "formula": "HfSiO4", "space_group": "I4_1/amd", "defect": "Mn on a site of Hf", "symbol": "Mn_Hf", "level": "(0/-1)", "series": ["Capture at the levels of Mn_Hf in hafnon, HfSiO₄", "Capture at the (0/-1) level of Mn_Hf in hafnon, HfSiO₄, alone and with a neighbouring defect", "Capture at the (0/-1) level of defects on a site of Hf in hafnon, HfSiO₄", "Capture at the (0/-1) level of Mn on a cation's site, in several hosts"], "method": "Every value is calculated by DFT, and not measured, in our plane-wave PAW DFT code. Each is under its method's name: the screened hybrid HSE06; DD-r²SCAN, which is r²SCAN with a share of 1/ε∞ = 0.269 of unscreened exact exchange; the middle-range hybrid HISS; or plain r²SCAN, whose gap is too narrow. The cell has 180 sites, on r²SCAN's lattice, with one mean-value k-point and smooth cutoffs centred on 510 eV (HSE06 and HISS) and 540 eV (DD-r²SCAN and r²SCAN). Each charge's start came from a search of many sites, shapes and spins in r²SCAN and HSE06. HSE06 relaxed those starts. To find two states that a downhill path joins, one charge's structure is then given the other charge and relaxed. Each method relaxed both states at those spins, and followed each along the line through the minima, with closed shells kept unpolarised. Lower electronic states were searched for at both minima's structures, and not at the other points. The points take a looser SCF tolerance than the default, which moved a test's energy by under 0.2 meV. Where the carrier leaves its orbital on the defect, the difference of the two curves is extended as a straight line. Levels have Kumagai and Oba's correction (Phys. Rev. B 89, 195205), and count from that method's own band edges. The ions beyond the cell are added, as a second vibration that a point charge displaces, to the relaxation energies, Huang–Rhys factors, light, barriers and cross-sections. Cross-sections follow Alkauskas, Yan and Van de Walle (Phys. Rev. B 90, 075202), on each method's anharmonic curves. All take HSE06's electron–phonon coupling with the bands within 26 meV of the edge, uncorrected for the cell's charge, and a point charge's Sommerfeld factor at HSE06's harmonic mean mass. That analysis is by our own code. There is no spin–orbit coupling, dispersion term, vibrational entropy or narrowing of the gap by vibrations.", "lab_check": {"result": "This kind missed most of the marks that were set before it was compared with measurements. Only its levels passed. The figures are HSE06's, mostly for Si, Ge and GaN, and no gate oxide or silicon nitride was checked.", "levels": "Passed in HSE06 and DD-r²SCAN, and missed in the other two. 55 of 57 were found, and missed by 0.13 eV on average (10% of the gap), and by up to 0.67. DD-r²SCAN's missed by 0.13, HISS's by 0.18 and r²SCAN's by 0.28. Differences within a host missed by 0.14 eV, which is 90% of their mean size, though those over 0.2 eV had the right sign in 93% of pairs. The only three in oxides (Ga₂O₃ and ZnO) were all about 0.4 eV too shallow (34 to 71% of their depth). HSE06's gaps of GaN and AlN are 8% too narrow, and the other hybrids' 5 to 16% too wide. Oxides' gaps may be further off.", "relaxation_energies": "Missed. 20 were too large by 0.17 eV on average (53% of the measured mean), as an offset and not a factor, and the other hybrids' were larger still. In GaN about 0.07 eV of that comes from how the measured ones are defined. Changes within a host were good to 28%, and those over 0.1 eV had the right sign in 96% of pairs. Ten phonon energies were 37% too low, largely as they leave out the ions beyond the cell.", "light": "Missed. All 16 energies were too low, by 0.45 eV on average (17%; DD-r²SCAN's missed by 12% and HISS's by 11%) and by up to 1.3 in ZnO, though changes over 0.2 eV within a host all had the right sign. Ten widths in GaN were within 11% on average, but their order was unreliable.", "cross_sections": "Missed badly. 30 of 44 got a value. The 16 that release under three times their relaxation energy were off by a median factor of 10, and by up to 10⁵. The other 14 were off by a median factor of about 6,000, and by up to 10¹⁰ or more, nearly all too low, as were all 7 at attractive centres.", "barriers": "Missed. The cross-sections' own had a value for only 11, which missed by 0.02 eV on average, or as much as their size. Of the 16 classical barriers on the curves, 8 were under 0.1 eV, and the rest were 0.12 to 2.3 eV. So a high barrier or a small cross-section here doesn't show that the real capture is slow."}, "known_error": "A random sample, of 69 levels of 25 defects, was repeated in HSE06 in a cell about twice as large, at one k-point. In gaps over 2 eV the levels moved by 0.3% of the gap on average, the relaxation energies by 1.5% of their mean and the barriers by 5% of theirs. In narrower gaps those were 1.3%, 7% and 27%, the last mostly in a few cases. Cross-sections typically moved under twofold, but at worst by over 10⁵ (in Ge). By the later, fuller set of those repeats, about one in nine distances between the minima, and one in seven Huang–Rhys factors, moved by 10% or more. Searching 26 crossings in all coordinates changed their barriers by about 20% of their mean, and lowered 5 by over 0.1 eV. In a small cell, VASP's HSE06 repeated 172 sums of the two relaxation energies to 0.3% of their mean in the wider gaps, and to 0.5% in the narrower. In one more it ended in another electronic state, and was 55% higher. A barrier that rests on an extended curve is rough. Searching 47 defects again, with three times the random moves, found a state that was over 0.1 eV lower at 5 of their 154 stable charges (3%), all in oxides.", "definitions": "Q is the mass-weighted distance along the straight line from the higher charge's minimum (x = 0) to the lower's (x = 1). A charge's relaxation energy is its energy at the other's structure above its own minimum. Its phonon energy is from the cell's curvature along Q about that minimum, and its Huang–Rhys factor counts the phonons in its relaxation. A barrier on the curves is the least classical energy at which the two states meet, with the carrier at its band's edge. Tunnelling or a crossing off the line can make a real activation energy far lower, and a repulsive centre's field adds to it. Marcus's is (released − λ)²/4λ, for the mean relaxation energy λ, where the two are within twofold. A capture is inverted if it releases more than the final charge's relaxation energy. Light's energies are vertical ones, between the level and that band's edge. They're given where they lie in the gap and both charges keep the carrier on the defect, and don't show that it glows. A width is at half height, for a Gaussian. It takes one vibration along the line for all those in the cell, and so is narrower than they would give wherever soft and stiff ones both take part. A cross-section is for direct capture by many phonons alone, into one final structure, and is the coefficient over √(3kT/m), with the density-of-states mass. It leaves out capture through excited or hydrogen-like states, other vibrations, Auger capture and light, so a real one can be far larger. The carrier is taken to be in its band, though many oxides trap holes by themselves. A host's atom between the sites, with an empty site beside it, has sometimes just swung aside by about 1 Å, with its bonds whole. A small v is a vacancy.", "band_gap_eV": {"HSE06": 7.24, "DD-r²SCAN": 8.59, "HISS": 8.21, "r²SCAN": 5.99}, "level_above_valence_band_eV": {"HSE06": 1.3, "DD-r²SCAN": 1.67, "HISS": 1.45, "r²SCAN": 1.1}, "distance_between_the_minima_u½Å": {"HSE06": 2.61, "DD-r²SCAN": 2.62, "HISS": 2.67, "r²SCAN": 2.52}, "longest_move_of_an_atom_Å": {"HSE06": 0.24, "DD-r²SCAN": 0.24, "HISS": 0.24, "r²SCAN": 0.24}, "part_of_each_relaxation_energy_from_ions_beyond_the_cell_eV": 0.31, "states": [{"charge": 0, "net_spin_μB": 3, "structure_in_HSE06": "One Mn lies 0.43 Å from an 8-fold site of Hf, with 6 O at 1.90 to 2.10 Å.", "relaxation_is_a_rough_one_from_an_extended_curve_in": "r²SCAN", "relaxation_energy_eV": {"HSE06": 1.21, "DD-r²SCAN": 1.19, "HISS": 1.29, "r²SCAN": 1.14}, "phonon_energy_meV": {"HSE06": 42, "DD-r²SCAN": 42, "HISS": 44, "r²SCAN": 41}, "Huang_Rhys_factor": {"HSE06": 24.0, "DD-r²SCAN": 24.0, "HISS": 25.0, "r²SCAN": 23.0}}, {"charge": -1, "net_spin_μB": 4, "structure_in_HSE06": "One Mn lies on an 8-fold site of Hf, with 6 O at 1.97 to 2.21 Å.", "relaxation_energy_eV": {"HSE06": 1.39, "DD-r²SCAN": 1.45, "HISS": 1.52, "r²SCAN": 1.27}, "phonon_energy_meV": {"HSE06": 31, "DD-r²SCAN": 32, "HISS": 32, "r²SCAN": 30}, "Huang_Rhys_factor": {"HSE06": 38.0, "DD-r²SCAN": 39.0, "HISS": 41.0, "r²SCAN": 35.0}}], "electron_capture": {"reaction": "Mn_Hf(0) + e⁻ → Mn_Hf(-1)", "centre": "neutral", "energy_released_eV": {"HSE06": 5.94, "DD-r²SCAN": 6.91, "HISS": 6.75, "r²SCAN": 4.89}, "barrier_rests_on_an_extended_curve_in": "HSE06, DD-r²SCAN, HISS and r²SCAN", "barrier_on_the_curves_eV": {"HSE06": "over 2.5", "DD-r²SCAN": "over 2.5", "HISS": "over 2.5", "r²SCAN": "over 2.5"}, "Marcus's_barrier_eV": {"HSE06": "over 2.5", "DD-r²SCAN": "over 2.5", "HISS": "over 2.5", "r²SCAN": "over 2.5"}, "emitted_light_eV": {"HSE06": 4.55, "DD-r²SCAN": 5.46, "HISS": 5.23, "r²SCAN": 3.62}, "its_width_at_0_K_eV": {"HSE06": 0.66, "DD-r²SCAN": 0.67, "HISS": 0.69, "r²SCAN": 0.62}, "absorbed_light_that_frees_the_carrier_eV": {"HSE06": 7.15, "DD-r²SCAN": 8.11, "HISS": 8.04}, "doubts_on_the_cross_section": "In HSE06 the capture releases over three times its relaxation energy, where one vibration gives far too little, and other routes usually take over.", "direct_multiphonon_cross_section_at_300_K_cm²": {"HSE06": "under 1e-24", "DD-r²SCAN": "under 1e-24", "HISS": "under 1e-24", "r²SCAN": "under 1e-24"}, "in_HSE06": {"coupling_eV_per_u½Å": 0.0017, "coupling_taken_at": "Mn_Hf(-1)", "Sommerfeld_factor_at_300_K": 1.0}}, "hole_capture": {"reaction": "Mn_Hf(-1) + h⁺ → Mn_Hf(0)", "centre": "attractive", "energy_released_eV": {"HSE06": 1.3, "DD-r²SCAN": 1.67, "HISS": 1.45, "r²SCAN": 1.1}, "barrier_rests_on_an_extended_curve_in": "HSE06, DD-r²SCAN, HISS and r²SCAN", "barrier_on_the_curves_eV": {"HSE06": 0.0, "DD-r²SCAN": 0.07, "HISS": 0.01, "r²SCAN": 0.0}, "Marcus's_barrier_eV": {"HSE06": 0.0, "DD-r²SCAN": 0.02, "HISS": 0.0, "r²SCAN": 0.0}, "emitted_light_eV": {"HSE06": 0.09, "DD-r²SCAN": 0.48, "HISS": 0.17}, "absorbed_light_that_frees_the_carrier_eV": {"HSE06": 2.69, "DD-r²SCAN": 3.12, "HISS": 2.97, "r²SCAN": 2.37}, "doubts_on_the_cross_section": "The coupling along the line is very weak, as it is where symmetry forbids it, so other vibrations, or a band just past the edge, may carry the capture. An attractive centre often captures much faster through its hydrogen-like states.", "direct_multiphonon_cross_section_at_300_K_cm²": {"HSE06": 5.9e-19, "DD-r²SCAN": 1.4e-19, "HISS": 5.4e-19, "r²SCAN": 5.1e-19}, "its_range_among_the_hybrids_in_decades": 0.6, "in_HSE06": {"coupling_eV_per_u½Å": 0.0, "coupling_taken_at": "Mn_Hf(0)", "Sommerfeld_factor_at_300_K": 21.0, "coefficient_at_300_K_cm³_per_s": 3.6e-12, "cross_section_cm²": {"150 K": 1.2e-18, "450 K": 3.6e-19}, "its_activation_energy_near_300_K_eV": -0.03}}, "agreement_between_methods": {"the_level_lies": {"in the gap's lower half": "HSE06, DD-r²SCAN, HISS and r²SCAN"}, "the_lower_barrier_on_the_curves_is": {"the hole's": "HSE06, DD-r²SCAN, HISS and r²SCAN"}, "the_electron's_capture_is": {"inverted": "HSE06, DD-r²SCAN, HISS and r²SCAN"}, "the_hole's_capture_is": {"inverted": "HSE06, DD-r²SCAN and HISS", "not inverted": "r²SCAN"}, "range_of_λ_among_the_hybrids_as_percent_of_its_mean": 8}, "atoms_in_HSE06": {"orbital_that_takes_the_carrier": "By Löwdin's projections at x = 0.5 and one k-point, which can make like atoms differ, it has 40% on Mn1 (mostly d), 19% on O1 (mostly p), 19% on O2 (mostly p), 6% on O6 (mostly p) and 6% on O5 (mostly p), and 1% on the half of the atoms that is furthest from the defect.", "bonds_and_near_distances_that_change_most_Å_from_0_to_-1": ["O1–Mn1 1.899 → 2.210", "O2–Mn1 1.899 → 2.210", "Hf1–O1 2.189 → 2.077", "Hf2–O2 2.189 → 2.077", "Hf4–O4 2.377 → 2.286", "O3–Hf3 2.377 → 2.286"], "columns": "atom | place at x = 0, in Å from the defect's middle | move to x = 1, in Å | moments at x = 0 and 1, in μB | Bader charges likewise", "nearest_atoms": ["Mn1 | 0.00 0.00 0.00 | 0.00 0.00 0.24 | 3.01 3.73 | 2.13 2.00", "O1 | -1.17 0.00 -1.50 | -0.08 0.00 -0.09 | -0.05 0.04 | -1.36 -1.53", "O2 | 1.17 0.00 -1.50 | 0.08 0.00 -0.09 | -0.05 0.04 | -1.36 -1.53", "O3 | 0.00 -1.92 -0.03 | 0.00 -0.04 0.06 | 0.01 0.01 | -1.43 -1.48", "O4 | 0.00 1.92 -0.03 | 0.00 0.04 0.06 | 0.01 0.01 | -1.43 -1.48", "O5 | -1.95 0.00 0.78 | -0.07 0.00 0.01 | 0.01 0.03 | -1.48 -1.52", "O6 | 1.95 0.00 0.78 | 0.07 0.00 0.01 | 0.01 0.03 | -1.48 -1.52", "Si1 | 0.00 0.00 -2.65 | 0.00 0.00 0.05 | 0.01 0.01 | 3.30 3.31", "Hf1 | -3.31 0.00 -1.05 | 0.06 0.00 -0.01 | 0.00 0.01 | 2.84 2.85", "Hf2 | 3.31 0.00 -1.05 | -0.06 0.00 -0.01 | 0.00 0.01 | 2.84 2.84", "Hf3 | 0.00 -3.22 1.96 | 0.00 0.00 -0.02 | 0.00 0.01 | 2.85 2.84", "Hf4 | 0.00 3.22 1.96 | 0.00 0.00 -0.02 | 0.00 0.01 | 2.85 2.84"]}, "curves_in_HSE06": {"columns": "x | Q in u½Å | the cell's energy in eV above its own minimum, of Mn_Hf(0) | of Mn_Hf(-1). Brackets mark a point that the curve leaves out, as one charge's electrons are changing their state there or before it, and a dash one that wasn't obtained.", "points": ["-1.04 | -2.72 | 2.649 | –", "-0.81 | -2.13 | 1.443 | (4.560)", "-0.58 | -1.50 | 0.639 | 3.420", "-0.34 | -0.88 | 0.197 | 2.231", "0.00 | 0.00 | 0.000 | 1.086", "0.25 | 0.65 | 0.081 | 0.556", "0.50 | 1.31 | 0.289 | 0.227", "0.75 | 1.96 | 0.575 | 0.052", "1.00 | 2.61 | 0.903 | 0.000", "1.40 | 3.66 | (1.269) | 0.114", "1.94 | 5.06 | – | 0.567", "2.51 | 6.56 | – | 1.410", "3.06 | 7.99 | – | 2.654"]}, "host_crystal": {"primitive_cell_Å": ["3.2906 3.2906 2.9854", "-3.2906 -3.2906 2.9854", "3.2906 -3.2906 -2.9854"], "supercell_matrix": [[3, 1, 1], [-1, 0, 2], [-2, -3, -2]], "nearest_image_Å": 13.7, "means_over_directions_in_r²SCAN": {"optical_permittivity": 3.72, "static_permittivity": 11.6, "mean_longitudinal_optical_phonon_meV": 95}, "masses_of_one_band_and_valley_in_HSE06": {"electron": {"density_of_states": 6.1, "harmonic_mean": 2.6}, "hole": {"density_of_states": 3.6, "harmonic_mean": 2.3}}}, "run_times": ["HSE06 relaxation and search for lower electronic states in our DFT code, 3 runs (180 atoms): 38 to 47 s each on one H100.", "HSE06 in our DFT code: both charges' relaxations, the points of both curves, and the searches for lower electronic states (180 atoms): 310 s on one H100.", "HSE06 relaxation of the perfect supercell, and band edges in the primitive cell, in our DFT code (180 atoms): 23 s on one H200.", "HSE06 electron–phonon couplings with the band edges in our DFT code (180 atoms): 334 s on one H100.", "DD-r²SCAN in our DFT code: both charges' relaxations, the points of both curves, and the searches for lower electronic states (180 atoms): 548 s on one H100.", "DD-r²SCAN relaxation of the perfect supercell, and band edges in the primitive cell, in our DFT code (180 atoms): 21 s on one H200.", "HISS in our DFT code: both charges' relaxations, the points of both curves, and the searches for lower electronic states (180 atoms): 397 s on one H100.", "HISS relaxation of the perfect supercell, and band edges in the primitive cell, in our DFT code (180 atoms): 57 s on one H200.", "r²SCAN in our DFT code: both charges' relaxations, the points of both curves, and the searches for lower electronic states (180 atoms): 1,586 s on 32 vCPUs (AMD EPYC 9755).", "r²SCAN relaxation of the perfect supercell, and band edges in the primitive cell, in our DFT code (180 atoms): 29 s on 32 vCPUs (AMD EPYC)."]}